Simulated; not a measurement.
{"series": "Capture at the (+2/+1) level of interstitial Co, in several hosts", "what_changes": "the host", "about": "These values are gathered from the members' own records, and the series may have further members that aren't given here. A pair of members is compared in the methods that have both. The methods disagree on it if two put it in opposite orders, each by more than any stated margin, and it's otherwise too close to tell if one is within that margin. Signs are counted likewise. A percentage is null where the mean size is within the margin. Agreement between methods doesn't show that they're right.", "quantities": [{"quantity": "the level above the valence band, in eV", "methods_and_checks": ["DFT, in supercells of 120 to 224 sites, with the screened hybrid HSE06, r²SCAN with 1/ε∞ of exact exchange (DD-r²SCAN), the middle-range hybrid HISS and plain r²SCAN. Each has its own band edges and its own curves, along the line between the two charges' minima. A small v is a vacancy. HSE06's levels passed their lab check, missing 55 measured ones, mostly in Si, Ge and GaN, by 0.13 eV on average (10% of the gap), while HISS's and r²SCAN's failed it. HSE06's differences within a host missed by 0.14 eV, nearly their own mean size, its only three in oxides were about 0.4 eV too shallow, and no gate oxide or silicon nitride was checked."], "members": [{"member": "Co_i in wurtzite GaN", "HSE06": 1.12, "HISS": 1.4, "r²SCAN": 0.48}, {"member": "Co_i in monoclinic HfO₂", "note": "Its own record has further notes.", "HSE06": 3.06, "DD-r²SCAN": 3.45, "HISS": 3.65}, {"member": "Co_i in α-Al₂O₃", "HSE06": 3.58, "DD-r²SCAN": 4.9, "HISS": 4.23, "r²SCAN": 2.6}]}, {"quantity": "the mean of the two charges' relaxation energies, in eV", "methods_and_checks": ["DFT, in supercells of 120 to 224 sites, with the screened hybrid HSE06, r²SCAN with 1/ε∞ of exact exchange (DD-r²SCAN), the middle-range hybrid HISS and plain r²SCAN. Each has its own band edges and its own curves, along the line between the two charges' minima. A small v is a vacancy. These missed their lab check: 20 in HSE06, mostly in GaN, were too large by 0.17 eV on average (53% of their mean), as an offset and not a factor, though changes within a host were good to 28%."], "members": [{"member": "Co_i in wurtzite GaN", "HSE06": 0.61, "HISS": 0.66, "r²SCAN": 0.53}, {"member": "Co_i in monoclinic HfO₂", "note": "Its own record has further notes.", "HSE06": 1.32, "DD-r²SCAN": 1.33, "HISS": 1.43, "r²SCAN": 1.18}, {"member": "Co_i in α-Al₂O₃", "HSE06": 1.25, "DD-r²SCAN": 1.33, "HISS": 1.32, "r²SCAN": 1.2}]}, {"quantity": "the classical barrier to capturing an electron, in eV, where the level is in the gap and the curves give one under 2.5", "methods_and_checks": ["DFT, in supercells of 120 to 224 sites, with the screened hybrid HSE06, r²SCAN with 1/ε∞ of exact exchange (DD-r²SCAN), the middle-range hybrid HISS and plain r²SCAN. Each has its own band edges and its own curves, along the line between the two charges' minima. A small v is a vacancy. These missed their lab check: half of 16 in HSE06 were 0.12 to 2.3 eV where the measured activation energy is under 0.09, so a high one doesn't show that the real capture is slow."], "members": [{"member": "Co_i in wurtzite GaN"}, {"member": "Co_i in monoclinic HfO₂", "note": "Its own record has further notes. r²SCAN's rests on an extended curve."}, {"member": "Co_i in α-Al₂O₃"}]}, {"quantity": "the classical barrier to capturing a hole, in eV, where the level is in the gap and the curves give one under 2.5", "methods_and_checks": ["DFT, in supercells of 120 to 224 sites, with the screened hybrid HSE06, r²SCAN with 1/ε∞ of exact exchange (DD-r²SCAN), the middle-range hybrid HISS and plain r²SCAN. Each has its own band edges and its own curves, along the line between the two charges' minima. A small v is a vacancy. These missed their lab check: half of 16 in HSE06 were 0.12 to 2.3 eV where the measured activation energy is under 0.09, so a high one doesn't show that the real capture is slow."], "members": [{"member": "Co_i in wurtzite GaN", "r²SCAN": 0.0}, {"member": "Co_i in monoclinic HfO₂", "note": "Its own record has further notes."}, {"member": "Co_i in α-Al₂O₃"}]}]}